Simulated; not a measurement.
{"formula": "Pd9ZnAl2", "space_group": "P4/mmm", "property": "Bader charges", "method": {"name": "r²SCAN, with Bader's analysis of the density", "program": "our DFT code", "known_error": "In our tests on over 100 crystals, our DFT code's and VASP's mean charges of an element differed by 0.01 e in the median, and by about 0.3 e at most, in perchlorates, where our DFT code's match a calculation with all the electrons."}, "notes": ["Sites are numbered by element in the order of the structure's list, and are given only where an element's atoms differ by 0.05 e or more.", "A Bader charge is not an oxidation state: in a salt it's usually smaller, and in an alloy it also counts how the atoms share the space.", "Our own script averages the atoms' charges, and gives any maximum of the density on a bond between two like atoms of a non-metal or metalloid to those atoms.", "Electrons between the atoms, as in an electride, count as an atom's unless the density has a maximum there."], "values": {"mean_charges_e": {"Pd": -0.46, "Zn": 0.56, "Al": 1.79}, "charges_of_unlike_sites_e": {"Pd1": -0.22, "Pd2": -0.56, "Pd3": -0.56, "Pd4": -0.42}, "mean_basin_volumes_Å3": {"Pd": 16.5, "Zn": 11.3, "Al": 7.0}}, "structure": {"cell": {"a": 3.873, "c": 11.616}, "sites": [["Pd", "1a", 0, 0, 0], ["Pd", "2e", 0, 0.5, 0.5], ["Pd", "2g", 0, 0, 0.3347], ["Pd", "4i", 0, 0.5, 0.1687], ["Zn", "1c", 0.5, 0.5, 0], ["Al", "2h", 0.5, 0.5, 0.3315]], "relaxed_in": "r²SCAN", "starting_structure": "a calculated one from the Alexandria database"}, "ground_state": {"method": "r²SCAN", "program": "our DFT code", "energy_above_hull_meV_per_atom": 55, "magnetic_order": "none"}, "run_times": {"this_property": ["Our DFT code, r²SCAN single point with Bader charges (12 atoms, 486 k-points): 37 s on 4 vCPUs (Intel Xeon)."]}}